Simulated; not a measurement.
{"formula": "Ra2NiPoO6", "space_group": "R-3m", "property": "band gap", "method": {"name": "HSE06, without phonons or spin–orbit coupling, but for the values that name the coupling", "program": "dft", "known_error": "In our tests on 44 magnetic insulators of 3d metals, HSE06 missed the measured gap, mostly an edge of absorption, by 0.7 eV on average, and was usually too wide."}, "notes": ["Whether the gap is direct is judged in the zone of the magnetic cell, which is twice as large as the crystal's primitive cell and folds its bands.", "That is with the moments along c, and is only an estimate, since a magnet's band edges may be other states in the two methods.", "The remaining notes are on the crystal's structure and ground state.", "Rough estimates, from structures that learned potentials relaxed, put some other structures of this formula higher, and DFT didn't calculate them.", "Nearly all the compounds of Po and Ra from which the hull is built are copies of like elements' compounds, so a missing competing phase is likelier than usual.", "r²SCAN+U can choose the wrong magnetic order, or give one to a crystal that really has none."], "structure": {"cell": {"a": 6.004, "c": 29.628}, "sites": [["Ra", "6c", 0, 0, 0.125], ["Ra", "6c", 0, 0, 0.2847], ["Ni", "6c", 0, 0, 0.4067], ["Po", "3a", 0, 0, 0], ["Po", "3b", 0, 0, 0.5], ["O", "18h", 0.1534, 0.8466, 0.457], ["O", "18h", 0.1609, 0.8391, 0.0405]], "relaxed_in": "r²SCAN+U (U = 2.4 eV on Ni)", "starting_structure": "a guess, made by putting other elements into another crystal's structure, with its cell estimated from like compounds, by learned potentials and a fit to DFT's volumes"}, "values": {"band_gap_eV": 1.91, "gap_type": "direct", "least_direct_gap_eV": 1.91, "band_gap_with_spin_orbit_eV": 1.94, "sizes_of_the_largest_moments_within_atomic_spheres_μB": {"Ni": 1.67}}, "ground_state": {"method": "r²SCAN+U", "program": "dft", "energy_above_hull_meV_per_atom": 0, "band_gap_eV": 1.17, "band_gap_with_spin_orbit_eV": 1.2, "magnetic_order": "antiferromagnetic"}, "notes_on_the_results": {"notes": ["The gap with spin–orbit coupling is HSE06's, plus the 0.03 eV that the coupling adds to the gap in r²SCAN+U on this structure."]}, "run_times": {"this_property": ["HSE06 single point with band energies (40 atoms, 9 k-points, bands at 2 k-points, spin-polarised): 2.8 min on 32 vCPUs (Intel Xeon)."]}}